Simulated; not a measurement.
{"formula": "Nb9O21(AsO4)", "space_group": "C2", "property": "electric field gradients and quadrupole couplings", "method": {"name": "r²SCAN", "program": "dft", "known_error": "In our tests on 74 crystals, 83 quadrupole couplings of various elements lay typically 10% from the measured ones, and within 25% four times in five, though small ones can be far off."}, "notes": ["The gradients are for atoms at rest. Vzz is the tensor's principal value of largest size. A coupling is the size of eQVzz/h, for the isotope's tabulated quadrupole moment Q (Stone, IAEA, INDC(NDS)-0833, 2021). A site's number counts its element's sites in the structure's order.", "The remaining notes are on the crystal's structure and ground state.", "The gap in r²SCAN is typically 20 to 30% too narrow, by our tests."], "caution": "Some of these results are doubtful; see the notes after them.", "values": {"sites": {"Nb1": {"Vzz_1e21_V_per_m2": -13.7, "asymmetry": 0.0, "isotope": "93Nb", "quadrupole_coupling_size_MHz": 106, "highest_NQR_line_MHz": 17.6}, "Nb2": {"Vzz_1e21_V_per_m2": -4.01, "asymmetry": 0.71, "isotope": "93Nb", "quadrupole_coupling_size_MHz": 31.0, "highest_NQR_line_MHz": 4.95}, "Nb3": {"Vzz_1e21_V_per_m2": -3.08, "asymmetry": 0.46, "isotope": "93Nb", "quadrupole_coupling_size_MHz": 23.9, "highest_NQR_line_MHz": 3.91}, "Nb4": {"Vzz_1e21_V_per_m2": -3.11, "asymmetry": 0.45, "isotope": "93Nb", "quadrupole_coupling_size_MHz": 24.0, "highest_NQR_line_MHz": 3.94}, "Nb5": {"Vzz_1e21_V_per_m2": -4.06, "asymmetry": 0.65, "isotope": "93Nb", "quadrupole_coupling_size_MHz": 31.4, "highest_NQR_line_MHz": 5.05}, "As": {"Vzz_1e21_V_per_m2": 4.68, "asymmetry": 0.0, "Vzz_axis": "along b", "isotope": "75As", "quadrupole_coupling_size_MHz": 35.2, "highest_NQR_line_MHz": 17.6}, "O1": {"Vzz_1e21_V_per_m2": -1.82, "asymmetry": 0.0, "isotope": "17O", "quadrupole_coupling_size_MHz": 1.13, "highest_NQR_line_MHz": 0.339}, "O2": {"Vzz_1e21_V_per_m2": -1.05, "asymmetry": 0.27, "isotope": "17O", "quadrupole_coupling_size_MHz": 0.647, "highest_NQR_line_MHz": 0.192}, "O3": {"Vzz_1e21_V_per_m2": 13.4, "asymmetry": 0.18, "isotope": "17O", "quadrupole_coupling_size_MHz": 8.27, "highest_NQR_line_MHz": 2.46}, "O4": {"Vzz_1e21_V_per_m2": -1.44, "asymmetry": 0.94, "isotope": "17O", "quadrupole_coupling_size_MHz": 0.891, "highest_NQR_line_MHz": 0.238}, "O5": {"Vzz_1e21_V_per_m2": 13.4, "asymmetry": 0.18, "isotope": "17O", "quadrupole_coupling_size_MHz": 8.27, "highest_NQR_line_MHz": 2.46}, "O6": {"Vzz_1e21_V_per_m2": 3.83, "asymmetry": 0.66, "isotope": "17O", "quadrupole_coupling_size_MHz": 2.37, "highest_NQR_line_MHz": 0.663}, "O7": {"Vzz_1e21_V_per_m2": -1.44, "asymmetry": 0.93, "isotope": "17O", "quadrupole_coupling_size_MHz": 0.894, "highest_NQR_line_MHz": 0.239}, "O8": {"Vzz_1e21_V_per_m2": 3.39, "asymmetry": 0.68, "isotope": "17O", "quadrupole_coupling_size_MHz": 2.1, "highest_NQR_line_MHz": 0.585}, "O9": {"Vzz_1e21_V_per_m2": 3.39, "asymmetry": 0.69, "isotope": "17O", "quadrupole_coupling_size_MHz": 2.1, "highest_NQR_line_MHz": 0.586}, "O10": {"Vzz_1e21_V_per_m2": 1.63, "asymmetry": 0.79, "isotope": "17O", "quadrupole_coupling_size_MHz": 1.01, "highest_NQR_line_MHz": 0.277}, "O11": {"Vzz_1e21_V_per_m2": 1.63, "asymmetry": 0.79, "isotope": "17O", "quadrupole_coupling_size_MHz": 1.01, "highest_NQR_line_MHz": 0.277}, "O12": {"Vzz_1e21_V_per_m2": -1.05, "asymmetry": 0.27, "isotope": "17O", "quadrupole_coupling_size_MHz": 0.649, "highest_NQR_line_MHz": 0.192}, "O13": {"Vzz_1e21_V_per_m2": 3.83, "asymmetry": 0.66, "isotope": "17O", "quadrupole_coupling_size_MHz": 2.37, "highest_NQR_line_MHz": 0.665}}}, "structure": {"cell": {"a": 22.256, "b": 3.829, "c": 15.737, "beta": 135}, "sites": [["Nb", "2a", 0, 0, 0], ["Nb", "4c", 0.1069, 0.9618, 0.3251], ["Nb", "4c", 0.1155, 0.9668, 0.7892], ["Nb", "4c", 0.1737, 0.4522, 0.5582], ["Nb", "4c", 0.2182, 0.9569, 0.1114], ["As", "2b", 0, 0.7094, 0.5], ["O", "2a", 0, 0.4712, 0], ["O", "4c", 0.0115, 0.9663, 0.7307], ["O", "4c", 0.0517, 0.4734, 0.4777], ["O", "4c", 0.0512, 0.9633, 0.1675], ["O", "4c", 0.074, 0.9454, 0.6257], ["O", "4c", 0.1123, 0.4642, 0.3634], ["O", "4c", 0.1163, 0.9632, 0.0651], ["O", "4c", 0.1467, 0.4548, 0.8044], ["O", "4c", 0.1577, 0.9642, 0.5109], ["O", "4c", 0.1757, 0.9472, 0.9579], ["O", "4c", 0.2178, 0.9713, 0.3935], ["O", "4c", 0.2192, 0.4524, 0.7077], ["O", "4c", 0.249, 0.9549, 0.8613]], "relaxed_in": "r²SCAN", "starting_structure": "a calculated one from the Materials Project"}, "ground_state": {"method": "r²SCAN", "program": "dft", "energy_above_hull_meV_per_atom": 0, "magnetic_order": "none"}, "notes_on_the_results": {"notes": ["By Löwdin's projections, As's p orbital along the axis of Vzz holds 0.64 electrons, and the two across it 0.65 each on average. These counts move charge from anions to cations, so they compare only between sites with like neighbours, and to about 0.03 electron. In our tests an imbalance of under 0.2 electron followed the gradient poorly.", "Where the asymmetry is near 1, Vzz's sign and axis say little."]}, "run_times": {"this_property": ["r²SCAN single point with electric field gradients (35 atoms, 80 k-points): 27 s on 16 vCPUs (AMD EPYC).", "r²SCAN single point (35 atoms, 80 k-points): 41 s on 16 vCPUs (AMD EPYC).", "Together these used 18 vCPU-minutes."]}}